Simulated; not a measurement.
{"formula": "MgCoSiO4", "space_group": "Pnma", "property": "effective masses", "method": {"name": "r²SCAN+U without spin–orbit coupling or phonons, as the bare bands' conductivity masses, averaged over each edge's carriers at 300 K", "program": "The DFT code and BoltzTraP2 26.3.1"}, "notes": ["A carrier's mass is the harmonic mean over directions.", "The distance to the next band is the least at one k-point, among the states within 0.1 eV of the edge.", "The moments are held in their order, which a real crystal may have lost at 300 K. Another order, even of nearly the same energy, can halve or double a heavy mass.", "Values are capped at 50 mₑ. A heavier mass is only rough, and the interpolation's noise can make it far too light.", "These masses can depend strongly on the U, and with the same U two codes differed by a quarter in one of our tests. Real carriers in such a crystal may hop as small polarons, which are left out.", "The remaining notes are on the crystal's structure and ground state.", "In our tests on oxides, the gap in r²SCAN with a U missed measured ones by 0.5 eV on average, and was about as often too wide as too narrow.", "r²SCAN+U can choose the wrong magnetic order, or give one to a crystal that really has none."], "caution": "Some of these results are doubtful; see the notes after them.", "values": {"electron_mass_mₑ": 23, "electron_masses_by_direction_mₑ": {"along b": 10, "along a": "over 50", "along c": "over 50"}, "electron_density_of_states_mass_mₑ": 17, "effective_density_of_conduction_states_at_300_K_per_cm3": 1.7e+21, "conduction_bottom_at": "Γ", "distance_to_the_next_conduction_band_of_its_spin_eV": 0.0, "hole_mass_mₑ": 3.3, "hole_masses_by_direction_mₑ": {"along b": 1.7, "along c": 4.0, "along a": 14}, "hole_density_of_states_mass_mₑ": 4.1, "effective_density_of_valence_states_at_300_K_per_cm3": 2.1e+20, "valence_top_at": "Γ", "distance_to_the_next_valence_band_of_its_spin_eV": 0.0}, "structure": {"cell": {"a": 10.2, "b": 6.02, "c": 4.775}, "sites": [["Mg", "4a", 0, 0, 0], ["Co", "4c", 0.2207, 0.25, 0.4885], ["Si", "4c", 0.4054, 0.25, 0.9262], ["O", "4c", 0.0517, 0.25, 0.7264], ["O", "4c", 0.4118, 0.25, 0.2637], ["O", "8d", 0.1631, 0.5334, 0.2769]], "relaxed_in": "r²SCAN+U (U = 2.3 eV on Co)", "starting_structure": "a calculated one from the Materials Project"}, "ground_state": {"method": "r²SCAN+U", "program": "dft", "energy_above_hull_meV_per_atom": 13, "magnetic_order": "antiferromagnetic"}, "notes_on_the_results": {"notes": ["Electrons, whose edge lies at Γ: 10.1 mₑ along b, 50 along a and 85 along c, with a harmonic mean of 22.9. Their density-of-states mass, with all bands and valleys, is 16.7 mₑ. At the edge's own wavevector, the next band of its spin lies 0.03 eV higher. Among the states within 0.1 eV of the edge, that vertical distance falls to zero."], "on_the_method": {"known_error": "We have no test on magnets or on bands as narrow as its electrons' and holes', whose masses depend strongly on the functional and the U, and whose real carriers often hop as small polarons."}}, "run_times": {"this_property": ["r²SCAN+U single point with band energies, 6 runs (28 atoms, 120 k-points, spin-polarised): from 22 s (bands at 1 k-point) to 2.9 min (bands at 320 k-points) on 16 vCPUs (AMD EPYC), summing to 8.5 min.", "BoltzTraP2, band interpolation and Boltzmann transport (28 atoms, 8 bands, 223 irreducible k-points): 5 s on 4 vCPUs (AMD EPYC).", "Together these used 2.3 vCPU-hours."]}}